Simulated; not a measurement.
{"formula": "BaMgAuSn2", "space_group": "I-4m2", "property": "optical response and colour of a metal", "method": {"name": "r²SCAN", "program": "dft", "known_error": "In our tests on 21 metals, its reflectance near 633 nm missed the measured one by 4 percentage points in the median, but by 19 to 28 in copper, TiN and AuAl₂, and in an earlier test by 38 in VN."}, "notes": ["The spectrum is that of independent particles, without local fields or spin–orbit coupling. The free electrons' damping isn't calculated, but taken as 0.1 eV. The transitions between bands are smeared by 0.1 eV, and their lifetimes, which would smooth peaks and dips, are left out.", "A reflectance is a flat surface's at normal incidence, and the colour is that of its mirror reflection in daylight. They and ε are means over polarisations. The film is free-standing and has that mean ε, and the sunlight is AM1.5G. The sphere is far smaller than the wavelength, and a value for a range is a mean over photon energy. The dip is the lowest clear local minimum from 390 to 750 nm, and its place is only rough.", "r²SCAN puts the filled d bands of Au too high, so any transitions from them begin too low, in a true metal by some tenths of an eV.", "The lowest plasmon is taken as the first energy at which ε₁ rises through zero with an ε₂ under 2, or under 5 if that zero is sharp. The strongest peak of energy loss can lie far higher. Over 8 eV ε₁ often grazes zero, so the plasmon can be many eV wide, and another zero could have counted. Its energy hasn't been tested against measurement."], "structure": {"cell": {"a": 4.759, "c": 12.123}, "sites": [["Ba", "2a", 0, 0, 0], ["Mg", "2c", 0, 0.5, 0.25], ["Au", "2d", 0, 0.5, 0.75], ["Sn", "4e", 0, 0, 0.3802]], "relaxed_in": "r²SCAN", "starting_structure": "a calculated one from the Alexandria database"}, "values": {"unscreened_plasma_energy_of_free_electrons_eV": 4.11, "least_unscreened_plasma_energy_over_polarisations_eV": 3.78, "polarisation_of_plasmon_and_onset": "across c", "lowest_plasmon_eV": 11.6, "interband_onset_eV": null, "reflectance_percent": {"450 nm": 49, "550 nm": 50, "633 nm": 45, "650 nm": 44}, "permittivity_at_633_nm": {"ε1": 4.8, "ε2": 14}, "dip_in_reflectance": {"wavelength_nm": 660, "reflectance_percent": 44}, "interband_ε2": {"0.5 eV": 10, "0.75 eV": 13, "1 eV": 13, "1.25 eV": 20, "1.5 eV": 19, "2 eV": 15, "3 eV": 14, "5 eV": 5.8}, "colour_CIELAB": {"L*": 75, "a*": -3, "b*": -1, "C*": 3}, "sunlight_absorbed_by_an_opaque_piece_percent": 50, "daylight_through_a_10_nm_film_percent": 27, "width_of_hyperbolic_range_eV": 0.0, "absorption_of_a_small_sphere_in_water_um2_per_um3": {"400 to 700 nm": 14, "700 to 1350 nm": 7.3}, "mean_interband_ε2_from_800_to_2500_nm": 15}, "ground_state": {"method": "r²SCAN", "program": "dft", "energy_above_hull_meV_per_atom": 54, "magnetic_order": "none"}, "notes_on_the_results": {"notes": ["The free electrons' plasma energy is 4.11 eV (4.3 across c and 3.8 along c). The plasmon is given for light polarised across c, where the crystal conducts best. That polarisation's ε₁ first rises through zero at 1.11 eV, but with an ε₂ of 11 that is too damped to count as a plasmon. The lowest zero that is sharp, or has little loss, is the plasmon at 11.60 eV.", "Up to 8 eV, the mean ε₂ of the transitions between bands has local peaks of 21 at 1.4 eV and 17 at 2.2 eV. For light polarised across c, the ε₂ of the transitions between bands is already over 1 at 0.3 eV, the lowest energy that is looked at, so no onset is given. A clear window, in which it stays under 1 just above the plasmon, is looked for only where the plasmon lies under 5 eV.", "At 633 nm, by axis, ε is 9.5 + 10i across c and −4.7 + 23i along c. Depending on the polarisation, it reflects 37% across c and 60% along c, a contrast of 22 points by the unrounded values.", "The absorption of a small sphere of it in water has no strong, clear peak between 0.5 and 5 eV, but rises to 93 μm² per μm³ by 5 eV. The sphere's plasmon needs ε₁ near −3.5 and a small ε₂.", "From 1.52 eV to 3.23 eV, ε₁ is negative for one polarisation and positive for another, and that is the widest of several such stretches. But to count as hyperbolic it has to be larger in size than ε₂ in both, and no such range is 0.05 eV wide. Within that stretch it comes nearest at 2.32 eV, where ε is 6.6 + 16i across c and −4.7 + 17i along c."]}, "run_times": {"this_property": ["r²SCAN single point with independent-particle optics (5 atoms, 512 k-points, 78 bands, k·p interpolation between the k-points): 70 s on 4 vCPUs (Intel Xeon)."]}}